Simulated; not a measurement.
{"series": "A molecule breaks one of a surface atom's bonds (the etchant: HCl; the proton's relay: none; the atom's end groups: Cl; the atom's bonds to the solid: 3; the kind of bond: one to the solid)", "what_changes": "the surface and its site, and where an atom has unlike bonds the one that breaks", "about": "These values are gathered from the members' own records, and the series may have further members that aren't given here. A pair of members is compared in the methods that have both. The methods disagree on it if two put it in opposite orders, each by more than any stated margin, and it's otherwise too close to tell if one is within that margin. Signs are counted likewise. A percentage is null where the mean size is within the margin. Agreement between methods doesn't show that they're right.", "quantities": [{"quantity": "the barrier from the lowest earlier minimum on the surface to the saddle, in eV", "methods_and_checks": [{"for": ["Ge(100)-(2×1), with one H on each dimer atom; site 1; (*Ge)₂(*GeH)GeCl; bond to *Ge (a back bond)", "Ge(100)-(2×1), with one H on each dimer atom; site 1; (*Ge)₂(*GeH)GeCl; bond to *GeH (a dimer bond)", "Ge(110), with one H on each top Ge atom; site 1; (*Ge)(*GeH)₂GeCl; bond to *Ge (a back bond)", "Ge(111), with one H on each top Ge atom; site 1; (*Ge)₃GeCl; bond to *Ge (a back bond)", "Si(110), with one H on each top Si atom; site 1; (*Si)(*SiH)₂SiCl; bond to *Si (a back bond)", "Si(110), with one H on each top Si atom; site 1; (*Si)(*SiH)₂SiCl; bond to *SiH (a chain bond)", "Si₀.₅Ge₀.₅(100)-(2×1), with one Cl on each dimer atom; site 3; (*Ge)₂(*SiCl)GeCl; bond to *SiCl (a dimer bond)", "Si₀.₅Ge₀.₅(100)-(2×1), with one Cl on each dimer atom; site 4; (*Ge)₂(*GeCl)SiCl; bond to *Ge (a back bond)", "Si₀.₅Ge₀.₅(100)-(2×1), with one Cl on each dimer atom; site 4; (*Ge)₂(*GeCl)SiCl; bond to *GeCl (a dimer bond)", "Si₀.₅Ge₀.₅(100)-(2×1), with one Cl on each dimer atom; site 6; (*GeCl)(*Si)₂SiCl; bond to *GeCl (a dimer bond)", "Si₀.₅Ge₀.₅(100)-(2×1), with one Cl on each dimer atom; site 6; (*GeCl)(*Si)₂SiCl; bond to *Si (a back bond)", "amorphous SiO₂ with 4.1 OH per nm²; site 1; (*O)₃SiCl; bond to *O (a back bond)", "α-cristobalite SiO₂(101) with 4.9 Cl per nm²; site 1; (*O)₃SiCl; bond to *O (a back bond)", "α-cristobalite SiO₂(101) with 4.9 single silanols per nm²; site 1; (*O)₃SiCl; bond to *O (a back bond)", "β-Si₃N₄(0001) with 6.0 Cl and 6.0 NH per nm²; site 1; (*N)₂(*NH)SiCl; bond to *N (a back bond)", "β-Si₃N₄(0001) with 6.0 Cl and 6.0 NH per nm²; site 1; (*N)₂(*NH)SiCl; bond to *NH (a back bond)", "β-Si₃N₄(0001) with 6.0 NH₂ and 6.0 NH per nm²; site 1; (*N)₂(*NH)SiCl; bond to *N (a back bond)"], "about": "Plane-wave PAW DFT on slabs in VASP 6.6.1, with no zero-point terms. A learned potential proposed the structures, r²SCAN+rVV10 converged them, and any other method is a single point on those. Where 17 saddles from the same search were set against experiments, mostly for small molecules on silicon and metals, r²SCAN+rVV10's energy from the gas was off by 0.38 eV on average (70% of their mean size), and too low in 16. Against seven measured activation energies of eliminations from silanes, halodisilanes and germanes in the gas, r²SCAN+rVV10 with zero-point terms was off by 0.18 eV on average (8%), and missed our mark on the changes between like reactions (0.28 eV off, or about 100% of their mean size). On those molecules ωB97M-V (7%) and CCSD(T) (5%) met our marks. The highest step of one atom's removal didn't predict the measured activation energies of eight whole etches of Si and SiO₂, and missed our mark. Three of those, all by halogens or their atoms, had a stage for which no path to a stable product was found, and the other five were off by 0.8 eV on average (about 80%). These checks, and any counts of repeated searches, are from calculations in our DFT code, another code. The quickest 26 of 28 steps that were searched afresh in both codes had the same sort of outcome, though in one a search found only a part of the path. Their r²SCAN+rVV10 barriers and other energies differed by a mean 0.018 eV (under 2%), and by at most 0.05 eV but for two reaction energies (0.13 and 0.28 eV), whose searches probably found different products. The other 2 weren't compared. RPBE has no dispersion term, so can put a state that dispersion binds, as it does a large adsorbed molecule, far too high. The methods' agreement is therefore also counted without it. A value “on a cluster” is a hybrid's on the slab, corrected to the named method on a cluster that is cut from it, and so isn't independent of that hybrid's."}, {"for": ["Ge(110), with one H on each top Ge atom; site 1; (*Ge)(*GeH)₂GeCl; bond to *GeH (a chain bond)", "Si₀.₅Ge₀.₅(100)-(2×1), with one Cl on each dimer atom; site 2; (*Si)₂(*SiCl)GeCl; bond to *Si (a back bond)", "Si₀.₅Ge₀.₅(100)-(2×1), with one Cl on each dimer atom; site 3; (*Ge)₂(*SiCl)GeCl; bond to *Ge (a back bond)", "Si₀.₅Ge₀.₅(100)-(2×1), with one Cl on each dimer atom; site 5; (*Ge)(*Si)(*SiCl)GeCl; bond to *Ge (a back bond)", "Si₀.₅Ge₀.₅(100)-(2×1), with one Cl on each dimer atom; site 5; (*Ge)(*Si)(*SiCl)GeCl; bond to *Si (a back bond)", "Si₀.₅Ge₀.₅(100)-(2×1), with one Cl on each dimer atom; site 5; (*Ge)(*Si)(*SiCl)GeCl; bond to *SiCl (a dimer bond)"], "about": "Plane-wave PAW DFT on slabs in VASP 6.6.1, with no zero-point terms. A learned potential proposed the structures, r²SCAN+rVV10 converged them, and any other method is a single point on those. Where 17 saddles from the same search were set against experiments, mostly for small molecules on silicon and metals, r²SCAN+rVV10's energy from the gas was off by 0.38 eV on average (70% of their mean size), and too low in 16. Against seven measured activation energies of eliminations from silanes, halodisilanes and germanes in the gas, r²SCAN+rVV10 with zero-point terms was off by 0.18 eV on average (8%), and missed our mark on the changes between like reactions (0.28 eV off, or about 100% of their mean size). On those molecules ωB97M-V (7%) and CCSD(T) (5%) met our marks. The highest step of one atom's removal didn't predict the measured activation energies of eight whole etches of Si and SiO₂, and missed our mark. Three of those, all by halogens or their atoms, had a stage for which no path to a stable product was found, and the other five were off by 0.8 eV on average (about 80%). These checks, and any counts of repeated searches, are from calculations in our DFT code, another code. The quickest 26 of 28 steps that were searched afresh in both codes had the same sort of outcome, though in one a search found only a part of the path. Their r²SCAN+rVV10 barriers and other energies differed by a mean 0.018 eV (under 2%), and by at most 0.05 eV but for two reaction energies (0.13 and 0.28 eV), whose searches probably found different products. The other 2 weren't compared. RPBE has no dispersion term, so can put a state that dispersion binds, as it does a large adsorbed molecule, far too high. The methods' agreement is therefore also counted without it."}], "members": [{"member": "Ge(100)-(2×1), with one H on each dimer atom; site 1; (*Ge)₂(*GeH)GeCl; bond to *Ge (a back bond)", "r²SCAN+rVV10": 1.53, "HSE06-D3(BJ)": 1.65, "rev-vdW-DF2": 1.42, "RPBE": 1.72, "ωB97M-V on a cluster": 1.75}, {"member": "Ge(100)-(2×1), with one H on each dimer atom; site 1; (*Ge)₂(*GeH)GeCl; bond to *GeH (a dimer bond)", "r²SCAN+rVV10": 1.5, "HSE06-D3(BJ)": 1.63, "rev-vdW-DF2": 1.38, "RPBE": 1.68, "ωB97M-V on a cluster": 1.76}, {"member": "Ge(110), with one H on each top Ge atom; site 1; (*Ge)(*GeH)₂GeCl; bond to *Ge (a back bond)", "r²SCAN+rVV10": 1.94, "HSE06-D3(BJ)": 1.98, "rev-vdW-DF2": 1.7, "RPBE": 1.93, "ωB97M-V on a cluster": 2.16}, {"member": "Ge(110), with one H on each top Ge atom; site 1; (*Ge)(*GeH)₂GeCl; bond to *GeH (a chain bond)", "note": "No path was found."}, {"member": "Ge(111), with one H on each top Ge atom; site 1; (*Ge)₃GeCl; bond to *Ge (a back bond)", "r²SCAN+rVV10": 2.04, "HSE06-D3(BJ)": 2.19, "rev-vdW-DF2": 1.91, "RPBE": 2.33, "ωB97M-V on a cluster": 2.29}, {"member": "Si(110), with one H on each top Si atom; site 1; (*Si)(*SiH)₂SiCl; bond to *Si (a back bond)", "r²SCAN+rVV10": 2.27, "CCSD(T) on a cluster": 2.52, "HSE06-D3(BJ)": 2.28, "rev-vdW-DF2": 2.11, "RPBE": 2.44, "ωB97M-V on a cluster": 2.4}, {"member": "Si(110), with one H on each top Si atom; site 1; (*Si)(*SiH)₂SiCl; bond to *SiH (a chain bond)", "r²SCAN+rVV10": 2.01, "CCSD(T) on a cluster": 2.29, "HSE06-D3(BJ)": 2.15, "rev-vdW-DF2": 1.9, "RPBE": 2.24, "ωB97M-V on a cluster": 2.18}, {"member": "Si₀.₅Ge₀.₅(100)-(2×1), with one Cl on each dimer atom; site 2; (*Si)₂(*SiCl)GeCl; bond to *Si (a back bond)", "note": "Its own record lists a doubt. ", "r²SCAN+rVV10": 1.61, "HSE06-D3(BJ)": 1.69, "rev-vdW-DF2": 1.44, "RPBE": 2.13}, {"member": "Si₀.₅Ge₀.₅(100)-(2×1), with one Cl on each dimer atom; site 3; (*Ge)₂(*SiCl)GeCl; bond to *Ge (a back bond)", "note": "Its own record lists a doubt. At its highest saddle the H enters the bond while the Cl goes to a third atom. The acid then adds across the bond the other way round, and the H and the Cl change places. ", "r²SCAN+rVV10": 1.47, "HSE06-D3(BJ)": 1.59, "rev-vdW-DF2": 1.31, "RPBE": 1.96}, {"member": "Si₀.₅Ge₀.₅(100)-(2×1), with one Cl on each dimer atom; site 3; (*Ge)₂(*SiCl)GeCl; bond to *SiCl (a dimer bond)", "note": "Its own record lists a doubt.", "r²SCAN+rVV10": 1.63, "HSE06-D3(BJ)": 1.81, "rev-vdW-DF2": 1.49, "RPBE": 2.19, "ωB97M-V on a cluster": 1.94}, {"member": "Si₀.₅Ge₀.₅(100)-(2×1), with one Cl on each dimer atom; site 4; (*Ge)₂(*GeCl)SiCl; bond to *Ge (a back bond)", "note": "Its own record lists a doubt.", "r²SCAN+rVV10": 1.67, "HSE06-D3(BJ)": 1.75, "rev-vdW-DF2": 1.52, "RPBE": 2.23, "ωB97M-V on a cluster": 1.88}, {"member": "Si₀.₅Ge₀.₅(100)-(2×1), with one Cl on each dimer atom; site 4; (*Ge)₂(*GeCl)SiCl; bond to *GeCl (a dimer bond)", "note": "Its own record lists a doubt.", "r²SCAN+rVV10": 1.69, "HSE06-D3(BJ)": 1.78, "rev-vdW-DF2": 1.54, "RPBE": 2.2, "ωB97M-V on a cluster": 1.91}, {"member": "Si₀.₅Ge₀.₅(100)-(2×1), with one Cl on each dimer atom; site 5; (*Ge)(*Si)(*SiCl)GeCl; bond to *Ge (a back bond)", "note": "Its own record lists a doubt. ", "r²SCAN+rVV10": 1.57, "HSE06-D3(BJ)": 1.65, "rev-vdW-DF2": 1.4, "RPBE": 2.09}, {"member": "Si₀.₅Ge₀.₅(100)-(2×1), with one Cl on each dimer atom; site 5; (*Ge)(*Si)(*SiCl)GeCl; bond to *Si (a back bond)", "note": "Its own record lists a doubt. ", "r²SCAN+rVV10": 1.57, "HSE06-D3(BJ)": 1.65, "rev-vdW-DF2": 1.39, "RPBE": 2.07}, {"member": "Si₀.₅Ge₀.₅(100)-(2×1), with one Cl on each dimer atom; site 5; (*Ge)(*Si)(*SiCl)GeCl; bond to *SiCl (a dimer bond)", "note": "Its own record lists a doubt. ", "r²SCAN+rVV10": 1.63, "HSE06-D3(BJ)": 1.81, "rev-vdW-DF2": 1.49, "RPBE": 2.21}, {"member": "Si₀.₅Ge₀.₅(100)-(2×1), with one Cl on each dimer atom; site 6; (*GeCl)(*Si)₂SiCl; bond to *GeCl (a dimer bond)", "note": "Its own record lists a doubt.", "r²SCAN+rVV10": 1.69, "HSE06-D3(BJ)": 1.76, "rev-vdW-DF2": 1.54, "RPBE": 2.21, "ωB97M-V on a cluster": 1.89}, {"member": "Si₀.₅Ge₀.₅(100)-(2×1), with one Cl on each dimer atom; site 6; (*GeCl)(*Si)₂SiCl; bond to *Si (a back bond)", "note": "Its own record lists a doubt.", "r²SCAN+rVV10": 1.63, "HSE06-D3(BJ)": 1.71, "rev-vdW-DF2": 1.47, "RPBE": 2.18, "ωB97M-V on a cluster": 1.82}, {"member": "amorphous SiO₂ with 4.1 OH per nm²; site 1; (*O)₃SiCl; bond to *O (a back bond)", "note": "Its own record lists a doubt.", "r²SCAN+rVV10": 1.32, "CCSD(T) on a cluster": 1.55, "HSE06-D3(BJ)": 1.34, "rev-vdW-DF2": 1.24, "RPBE": 1.41, "ωB97M-V on a cluster": 1.42}, {"member": "α-cristobalite SiO₂(101) with 4.9 Cl per nm²; site 1; (*O)₃SiCl; bond to *O (a back bond)", "r²SCAN+rVV10": 1.61, "CCSD(T) on a cluster": 1.82, "HSE06-D3(BJ)": 1.65, "rev-vdW-DF2": 1.5, "RPBE": 1.71, "ωB97M-V on a cluster": 1.7}, {"member": "α-cristobalite SiO₂(101) with 4.9 single silanols per nm²; site 1; (*O)₃SiCl; bond to *O (a back bond)", "r²SCAN+rVV10": 1.85, "CCSD(T) on a cluster": 2.02, "HSE06-D3(BJ)": 1.85, "rev-vdW-DF2": 1.75, "RPBE": 1.87, "ωB97M-V on a cluster": 1.89}, {"member": "β-Si₃N₄(0001) with 6.0 Cl and 6.0 NH per nm²; site 1; (*N)₂(*NH)SiCl; bond to *N (a back bond)", "note": "Only a later part of the step has a saddle."}, {"member": "β-Si₃N₄(0001) with 6.0 Cl and 6.0 NH per nm²; site 1; (*N)₂(*NH)SiCl; bond to *NH (a back bond)", "note": "Its own record lists a doubt. The bond may stay as a dative one, so this is an addition across it.", "r²SCAN+rVV10": 2.0, "CCSD(T) on a cluster": 2.13, "HSE06-D3(BJ)": 1.99, "rev-vdW-DF2": 1.89, "RPBE": 2.44, "ωB97M-V on a cluster": 2.04}, {"member": "β-Si₃N₄(0001) with 6.0 NH₂ and 6.0 NH per nm²; site 1; (*N)₂(*NH)SiCl; bond to *N (a back bond)", "note": "Only a part of the step has a saddle. In its adsorbed complex a proton is shared or has passed to a base."}], "agreement": {"margin": 0.03, "all methods but RPBE and ωB97M-V on a cluster and CCSD(T) on a cluster": {"on_each_member's_sign": {"agree": 20, "disagree": 0}, "on_each_pair's_order": {"agree": 153, "disagree": 6, "too_close_to_tell": 31}}, "all methods": {"on_each_member's_sign": {"agree": 20, "disagree": 0}, "on_each_pair's_order": {"agree": 124, "disagree": 35, "too_close_to_tell": 31}}, "HSE06-D3(BJ) against r²SCAN+rVV10": {"on_each_member's_sign": {"agree": 20, "disagree": 0}, "on_each_pair's_order": {"agree": 157, "disagree": 4, "too_close_to_tell": 29}, "mean_difference": 0.084, "mean_absolute_difference_as_percent_of_the_mean_size": 5.0, "mean_absolute_difference_in_changes_between_members_as_percent_of_their_mean_size": 25.3}, "rev-vdW-DF2 against r²SCAN+rVV10": {"on_each_member's_sign": {"agree": 20, "disagree": 0}, "on_each_pair's_order": {"agree": 162, "disagree": 1, "too_close_to_tell": 27}, "mean_difference": -0.142, "mean_absolute_difference_as_percent_of_the_mean_size": 8.3, "mean_absolute_difference_in_changes_between_members_as_percent_of_their_mean_size": 15.3}, "RPBE against r²SCAN+rVV10": {"on_each_member's_sign": {"agree": 20, "disagree": 0}, "on_each_pair's_order": {"agree": 134, "disagree": 24, "too_close_to_tell": 32}, "mean_difference": 0.35, "mean_absolute_difference_as_percent_of_the_mean_size": 20.5, "mean_absolute_difference_in_changes_between_members_as_percent_of_their_mean_size": 90.7}, "ωB97M-V on a cluster against r²SCAN+rVV10": {"on_each_member's_sign": {"agree": 15, "disagree": 0}, "on_each_pair's_order": {"agree": 85, "disagree": 6, "too_close_to_tell": 14}, "mean_difference": 0.177, "mean_absolute_difference_as_percent_of_the_mean_size": 10.0, "mean_absolute_difference_in_changes_between_members_as_percent_of_their_mean_size": 32.0}, "CCSD(T) on a cluster against r²SCAN+rVV10": {"on_each_member's_sign": {"agree": 6, "disagree": 0}, "on_each_pair's_order": {"agree": 14, "disagree": 0, "too_close_to_tell": 1}, "mean_difference": 0.212, "mean_absolute_difference_as_percent_of_the_mean_size": 11.5, "mean_absolute_difference_in_changes_between_members_as_percent_of_their_mean_size": 16.6}}}, {"quantity": "the largest rise on the whole way from the reactants to the products, any desorption included, in eV", "methods_and_checks": [{"for": ["Ge(100)-(2×1), with one H on each dimer atom; site 1; (*Ge)₂(*GeH)GeCl; bond to *Ge (a back bond)", "Ge(100)-(2×1), with one H on each dimer atom; site 1; (*Ge)₂(*GeH)GeCl; bond to *GeH (a dimer bond)", "Ge(110), with one H on each top Ge atom; site 1; (*Ge)(*GeH)₂GeCl; bond to *Ge (a back bond)", "Ge(111), with one H on each top Ge atom; site 1; (*Ge)₃GeCl; bond to *Ge (a back bond)", "Si(110), with one H on each top Si atom; site 1; (*Si)(*SiH)₂SiCl; bond to *Si (a back bond)", "Si(110), with one H on each top Si atom; site 1; (*Si)(*SiH)₂SiCl; bond to *SiH (a chain bond)", "Si₀.₅Ge₀.₅(100)-(2×1), with one Cl on each dimer atom; site 3; (*Ge)₂(*SiCl)GeCl; bond to *SiCl (a dimer bond)", "Si₀.₅Ge₀.₅(100)-(2×1), with one Cl on each dimer atom; site 4; (*Ge)₂(*GeCl)SiCl; bond to *Ge (a back bond)", "Si₀.₅Ge₀.₅(100)-(2×1), with one Cl on each dimer atom; site 4; (*Ge)₂(*GeCl)SiCl; bond to *GeCl (a dimer bond)", "Si₀.₅Ge₀.₅(100)-(2×1), with one Cl on each dimer atom; site 6; (*GeCl)(*Si)₂SiCl; bond to *GeCl (a dimer bond)", "Si₀.₅Ge₀.₅(100)-(2×1), with one Cl on each dimer atom; site 6; (*GeCl)(*Si)₂SiCl; bond to *Si (a back bond)", "amorphous SiO₂ with 4.1 OH per nm²; site 1; (*O)₃SiCl; bond to *O (a back bond)", "α-cristobalite SiO₂(101) with 4.9 Cl per nm²; site 1; (*O)₃SiCl; bond to *O (a back bond)", "α-cristobalite SiO₂(101) with 4.9 single silanols per nm²; site 1; (*O)₃SiCl; bond to *O (a back bond)", "β-Si₃N₄(0001) with 6.0 Cl and 6.0 NH per nm²; site 1; (*N)₂(*NH)SiCl; bond to *N (a back bond)", "β-Si₃N₄(0001) with 6.0 Cl and 6.0 NH per nm²; site 1; (*N)₂(*NH)SiCl; bond to *NH (a back bond)", "β-Si₃N₄(0001) with 6.0 NH₂ and 6.0 NH per nm²; site 1; (*N)₂(*NH)SiCl; bond to *N (a back bond)"], "about": "Plane-wave PAW DFT on slabs in VASP 6.6.1, with no zero-point terms. A learned potential proposed the structures, r²SCAN+rVV10 converged them, and any other method is a single point on those. Where 17 saddles from the same search were set against experiments, mostly for small molecules on silicon and metals, r²SCAN+rVV10's energy from the gas was off by 0.38 eV on average (70% of their mean size), and too low in 16. Against seven measured activation energies of eliminations from silanes, halodisilanes and germanes in the gas, r²SCAN+rVV10 with zero-point terms was off by 0.18 eV on average (8%), and missed our mark on the changes between like reactions (0.28 eV off, or about 100% of their mean size). On those molecules ωB97M-V (7%) and CCSD(T) (5%) met our marks. The highest step of one atom's removal didn't predict the measured activation energies of eight whole etches of Si and SiO₂, and missed our mark. Three of those, all by halogens or their atoms, had a stage for which no path to a stable product was found, and the other five were off by 0.8 eV on average (about 80%). These checks, and any counts of repeated searches, are from calculations in our DFT code, another code. The quickest 26 of 28 steps that were searched afresh in both codes had the same sort of outcome, though in one a search found only a part of the path. Their r²SCAN+rVV10 barriers and other energies differed by a mean 0.018 eV (under 2%), and by at most 0.05 eV but for two reaction energies (0.13 and 0.28 eV), whose searches probably found different products. The other 2 weren't compared. RPBE has no dispersion term, so can put a state that dispersion binds, as it does a large adsorbed molecule, far too high. The methods' agreement is therefore also counted without it. A value “on a cluster” is a hybrid's on the slab, corrected to the named method on a cluster that is cut from it, and so isn't independent of that hybrid's."}, {"for": ["Ge(110), with one H on each top Ge atom; site 1; (*Ge)(*GeH)₂GeCl; bond to *GeH (a chain bond)", "Si₀.₅Ge₀.₅(100)-(2×1), with one Cl on each dimer atom; site 2; (*Si)₂(*SiCl)GeCl; bond to *Si (a back bond)", "Si₀.₅Ge₀.₅(100)-(2×1), with one Cl on each dimer atom; site 3; (*Ge)₂(*SiCl)GeCl; bond to *Ge (a back bond)", "Si₀.₅Ge₀.₅(100)-(2×1), with one Cl on each dimer atom; site 5; (*Ge)(*Si)(*SiCl)GeCl; bond to *Ge (a back bond)", "Si₀.₅Ge₀.₅(100)-(2×1), with one Cl on each dimer atom; site 5; (*Ge)(*Si)(*SiCl)GeCl; bond to *Si (a back bond)", "Si₀.₅Ge₀.₅(100)-(2×1), with one Cl on each dimer atom; site 5; (*Ge)(*Si)(*SiCl)GeCl; bond to *SiCl (a dimer bond)"], "about": "Plane-wave PAW DFT on slabs in VASP 6.6.1, with no zero-point terms. A learned potential proposed the structures, r²SCAN+rVV10 converged them, and any other method is a single point on those. Where 17 saddles from the same search were set against experiments, mostly for small molecules on silicon and metals, r²SCAN+rVV10's energy from the gas was off by 0.38 eV on average (70% of their mean size), and too low in 16. Against seven measured activation energies of eliminations from silanes, halodisilanes and germanes in the gas, r²SCAN+rVV10 with zero-point terms was off by 0.18 eV on average (8%), and missed our mark on the changes between like reactions (0.28 eV off, or about 100% of their mean size). On those molecules ωB97M-V (7%) and CCSD(T) (5%) met our marks. The highest step of one atom's removal didn't predict the measured activation energies of eight whole etches of Si and SiO₂, and missed our mark. Three of those, all by halogens or their atoms, had a stage for which no path to a stable product was found, and the other five were off by 0.8 eV on average (about 80%). These checks, and any counts of repeated searches, are from calculations in our DFT code, another code. The quickest 26 of 28 steps that were searched afresh in both codes had the same sort of outcome, though in one a search found only a part of the path. Their r²SCAN+rVV10 barriers and other energies differed by a mean 0.018 eV (under 2%), and by at most 0.05 eV but for two reaction energies (0.13 and 0.28 eV), whose searches probably found different products. The other 2 weren't compared. RPBE has no dispersion term, so can put a state that dispersion binds, as it does a large adsorbed molecule, far too high. The methods' agreement is therefore also counted without it."}], "members": [{"member": "Ge(100)-(2×1), with one H on each dimer atom; site 1; (*Ge)₂(*GeH)GeCl; bond to *Ge (a back bond)", "r²SCAN+rVV10": 1.53, "HSE06-D3(BJ)": 1.65, "rev-vdW-DF2": 1.42, "RPBE": 1.84, "ωB97M-V on a cluster": 1.75}, {"member": "Ge(100)-(2×1), with one H on each dimer atom; site 1; (*Ge)₂(*GeH)GeCl; bond to *GeH (a dimer bond)", "r²SCAN+rVV10": 1.5, "HSE06-D3(BJ)": 1.63, "rev-vdW-DF2": 1.38, "RPBE": 1.68, "ωB97M-V on a cluster": 1.76}, {"member": "Ge(110), with one H on each top Ge atom; site 1; (*Ge)(*GeH)₂GeCl; bond to *Ge (a back bond)", "r²SCAN+rVV10": 1.94, "HSE06-D3(BJ)": 1.98, "rev-vdW-DF2": 1.7, "RPBE": 1.93, "ωB97M-V on a cluster": 2.16}, {"member": "Ge(110), with one H on each top Ge atom; site 1; (*Ge)(*GeH)₂GeCl; bond to *GeH (a chain bond)", "note": "No path was found."}, {"member": "Ge(111), with one H on each top Ge atom; site 1; (*Ge)₃GeCl; bond to *Ge (a back bond)", "r²SCAN+rVV10": 2.04, "HSE06-D3(BJ)": 2.19, "rev-vdW-DF2": 1.91, "RPBE": 2.33, "ωB97M-V on a cluster": 2.29}, {"member": "Si(110), with one H on each top Si atom; site 1; (*Si)(*SiH)₂SiCl; bond to *Si (a back bond)", "r²SCAN+rVV10": 2.27, "CCSD(T) on a cluster": 2.52, "HSE06-D3(BJ)": 2.28, "rev-vdW-DF2": 2.11, "RPBE": 2.44, "ωB97M-V on a cluster": 2.4}, {"member": "Si(110), with one H on each top Si atom; site 1; (*Si)(*SiH)₂SiCl; bond to *SiH (a chain bond)", "r²SCAN+rVV10": 2.01, "CCSD(T) on a cluster": 2.29, "HSE06-D3(BJ)": 2.15, "rev-vdW-DF2": 1.9, "RPBE": 2.24, "ωB97M-V on a cluster": 2.18}, {"member": "Si₀.₅Ge₀.₅(100)-(2×1), with one Cl on each dimer atom; site 2; (*Si)₂(*SiCl)GeCl; bond to *Si (a back bond)", "note": "Its own record lists a doubt. ", "r²SCAN+rVV10": 1.61, "HSE06-D3(BJ)": 1.69, "rev-vdW-DF2": 1.44, "RPBE": 2.2}, {"member": "Si₀.₅Ge₀.₅(100)-(2×1), with one Cl on each dimer atom; site 3; (*Ge)₂(*SiCl)GeCl; bond to *Ge (a back bond)", "note": "Its own record lists a doubt. At its highest saddle the H enters the bond while the Cl goes to a third atom. The acid then adds across the bond the other way round, and the H and the Cl change places. ", "r²SCAN+rVV10": 1.47, "HSE06-D3(BJ)": 1.59, "rev-vdW-DF2": 1.31, "RPBE": 2.02}, {"member": "Si₀.₅Ge₀.₅(100)-(2×1), with one Cl on each dimer atom; site 3; (*Ge)₂(*SiCl)GeCl; bond to *SiCl (a dimer bond)", "note": "Its own record lists a doubt.", "r²SCAN+rVV10": 1.63, "HSE06-D3(BJ)": 1.81, "rev-vdW-DF2": 1.49, "RPBE": 2.23, "ωB97M-V on a cluster": 1.94}, {"member": "Si₀.₅Ge₀.₅(100)-(2×1), with one Cl on each dimer atom; site 4; (*Ge)₂(*GeCl)SiCl; bond to *Ge (a back bond)", "note": "Its own record lists a doubt.", "r²SCAN+rVV10": 1.67, "HSE06-D3(BJ)": 1.75, "rev-vdW-DF2": 1.52, "RPBE": 2.29, "ωB97M-V on a cluster": 1.88}, {"member": "Si₀.₅Ge₀.₅(100)-(2×1), with one Cl on each dimer atom; site 4; (*Ge)₂(*GeCl)SiCl; bond to *GeCl (a dimer bond)", "note": "Its own record lists a doubt.", "r²SCAN+rVV10": 1.69, "HSE06-D3(BJ)": 1.78, "rev-vdW-DF2": 1.54, "RPBE": 2.24, "ωB97M-V on a cluster": 1.91}, {"member": "Si₀.₅Ge₀.₅(100)-(2×1), with one Cl on each dimer atom; site 5; (*Ge)(*Si)(*SiCl)GeCl; bond to *Ge (a back bond)", "note": "Its own record lists a doubt. ", "r²SCAN+rVV10": 1.57, "HSE06-D3(BJ)": 1.65, "rev-vdW-DF2": 1.4, "RPBE": 2.16}, {"member": "Si₀.₅Ge₀.₅(100)-(2×1), with one Cl on each dimer atom; site 5; (*Ge)(*Si)(*SiCl)GeCl; bond to *Si (a back bond)", "note": "Its own record lists a doubt. ", "r²SCAN+rVV10": 1.57, "HSE06-D3(BJ)": 1.65, "rev-vdW-DF2": 1.39, "RPBE": 2.15}, {"member": "Si₀.₅Ge₀.₅(100)-(2×1), with one Cl on each dimer atom; site 5; (*Ge)(*Si)(*SiCl)GeCl; bond to *SiCl (a dimer bond)", "note": "Its own record lists a doubt. ", "r²SCAN+rVV10": 1.63, "HSE06-D3(BJ)": 1.81, "rev-vdW-DF2": 1.49, "RPBE": 2.25}, {"member": "Si₀.₅Ge₀.₅(100)-(2×1), with one Cl on each dimer atom; site 6; (*GeCl)(*Si)₂SiCl; bond to *GeCl (a dimer bond)", "note": "Its own record lists a doubt.", "r²SCAN+rVV10": 1.69, "HSE06-D3(BJ)": 1.76, "rev-vdW-DF2": 1.54, "RPBE": 2.25, "ωB97M-V on a cluster": 1.89}, {"member": "Si₀.₅Ge₀.₅(100)-(2×1), with one Cl on each dimer atom; site 6; (*GeCl)(*Si)₂SiCl; bond to *Si (a back bond)", "note": "Its own record lists a doubt.", "r²SCAN+rVV10": 1.63, "HSE06-D3(BJ)": 1.71, "rev-vdW-DF2": 1.47, "RPBE": 2.25, "ωB97M-V on a cluster": 1.82}, {"member": "amorphous SiO₂ with 4.1 OH per nm²; site 1; (*O)₃SiCl; bond to *O (a back bond)", "note": "Its own record lists a doubt.", "r²SCAN+rVV10": 1.32, "CCSD(T) on a cluster": 1.55, "HSE06-D3(BJ)": 1.34, "rev-vdW-DF2": 1.24, "RPBE": 1.41, "ωB97M-V on a cluster": 1.42}, {"member": "α-cristobalite SiO₂(101) with 4.9 Cl per nm²; site 1; (*O)₃SiCl; bond to *O (a back bond)", "r²SCAN+rVV10": 1.61, "CCSD(T) on a cluster": 1.82, "HSE06-D3(BJ)": 1.65, "rev-vdW-DF2": 1.5, "RPBE": 1.92, "ωB97M-V on a cluster": 1.7}, {"member": "α-cristobalite SiO₂(101) with 4.9 single silanols per nm²; site 1; (*O)₃SiCl; bond to *O (a back bond)", "r²SCAN+rVV10": 1.85, "CCSD(T) on a cluster": 2.02, "HSE06-D3(BJ)": 1.85, "rev-vdW-DF2": 1.75, "RPBE": 1.87, "ωB97M-V on a cluster": 1.89}, {"member": "β-Si₃N₄(0001) with 6.0 Cl and 6.0 NH per nm²; site 1; (*N)₂(*NH)SiCl; bond to *N (a back bond)", "note": "Only a later part of the step has a saddle."}, {"member": "β-Si₃N₄(0001) with 6.0 Cl and 6.0 NH per nm²; site 1; (*N)₂(*NH)SiCl; bond to *NH (a back bond)", "note": "Its own record lists a doubt. The bond may stay as a dative one, so this is an addition across it.", "r²SCAN+rVV10": 2.0, "CCSD(T) on a cluster": 2.13, "HSE06-D3(BJ)": 1.99, "rev-vdW-DF2": 1.89, "RPBE": 2.48, "ωB97M-V on a cluster": 2.04}, {"member": "β-Si₃N₄(0001) with 6.0 NH₂ and 6.0 NH per nm²; site 1; (*N)₂(*NH)SiCl; bond to *N (a back bond)", "note": "Only a part of the step has a saddle. In its adsorbed complex a proton is shared or has passed to a base."}], "agreement": {"margin": 0.03, "all methods but RPBE and ωB97M-V on a cluster and CCSD(T) on a cluster": {"on_each_member's_sign": {"agree": 20, "disagree": 0}, "on_each_pair's_order": {"agree": 153, "disagree": 6, "too_close_to_tell": 31}}, "all methods": {"on_each_member's_sign": {"agree": 20, "disagree": 0}, "on_each_pair's_order": {"agree": 118, "disagree": 39, "too_close_to_tell": 33}}, "HSE06-D3(BJ) against r²SCAN+rVV10": {"on_each_member's_sign": {"agree": 20, "disagree": 0}, "on_each_pair's_order": {"agree": 157, "disagree": 4, "too_close_to_tell": 29}, "mean_difference": 0.084, "mean_absolute_difference_as_percent_of_the_mean_size": 5.0, "mean_absolute_difference_in_changes_between_members_as_percent_of_their_mean_size": 25.3}, "rev-vdW-DF2 against r²SCAN+rVV10": {"on_each_member's_sign": {"agree": 20, "disagree": 0}, "on_each_pair's_order": {"agree": 162, "disagree": 1, "too_close_to_tell": 27}, "mean_difference": -0.142, "mean_absolute_difference_as_percent_of_the_mean_size": 8.3, "mean_absolute_difference_in_changes_between_members_as_percent_of_their_mean_size": 15.3}, "RPBE against r²SCAN+rVV10": {"on_each_member's_sign": {"agree": 20, "disagree": 0}, "on_each_pair's_order": {"agree": 131, "disagree": 28, "too_close_to_tell": 31}, "mean_difference": 0.398, "mean_absolute_difference_as_percent_of_the_mean_size": 23.3, "mean_absolute_difference_in_changes_between_members_as_percent_of_their_mean_size": 96.7}, "ωB97M-V on a cluster against r²SCAN+rVV10": {"on_each_member's_sign": {"agree": 15, "disagree": 0}, "on_each_pair's_order": {"agree": 85, "disagree": 6, "too_close_to_tell": 14}, "mean_difference": 0.177, "mean_absolute_difference_as_percent_of_the_mean_size": 10.0, "mean_absolute_difference_in_changes_between_members_as_percent_of_their_mean_size": 32.0}, "CCSD(T) on a cluster against r²SCAN+rVV10": {"on_each_member's_sign": {"agree": 6, "disagree": 0}, "on_each_pair's_order": {"agree": 14, "disagree": 0, "too_close_to_tell": 1}, "mean_difference": 0.212, "mean_absolute_difference_as_percent_of_the_mean_size": 11.5, "mean_absolute_difference_in_changes_between_members_as_percent_of_their_mean_size": 16.6}}}, {"quantity": "the saddle's energy from the gas, in eV", "methods_and_checks": [{"for": ["Ge(100)-(2×1), with one H on each dimer atom; site 1; (*Ge)₂(*GeH)GeCl; bond to *Ge (a back bond)", "Ge(100)-(2×1), with one H on each dimer atom; site 1; (*Ge)₂(*GeH)GeCl; bond to *GeH (a dimer bond)", "Ge(110), with one H on each top Ge atom; site 1; (*Ge)(*GeH)₂GeCl; bond to *Ge (a back bond)", "Ge(111), with one H on each top Ge atom; site 1; (*Ge)₃GeCl; bond to *Ge (a back bond)", "Si(110), with one H on each top Si atom; site 1; (*Si)(*SiH)₂SiCl; bond to *Si (a back bond)", "Si(110), with one H on each top Si atom; site 1; (*Si)(*SiH)₂SiCl; bond to *SiH (a chain bond)", "Si₀.₅Ge₀.₅(100)-(2×1), with one Cl on each dimer atom; site 3; (*Ge)₂(*SiCl)GeCl; bond to *SiCl (a dimer bond)", "Si₀.₅Ge₀.₅(100)-(2×1), with one Cl on each dimer atom; site 4; (*Ge)₂(*GeCl)SiCl; bond to *Ge (a back bond)", "Si₀.₅Ge₀.₅(100)-(2×1), with one Cl on each dimer atom; site 4; (*Ge)₂(*GeCl)SiCl; bond to *GeCl (a dimer bond)", "Si₀.₅Ge₀.₅(100)-(2×1), with one Cl on each dimer atom; site 6; (*GeCl)(*Si)₂SiCl; bond to *GeCl (a dimer bond)", "Si₀.₅Ge₀.₅(100)-(2×1), with one Cl on each dimer atom; site 6; (*GeCl)(*Si)₂SiCl; bond to *Si (a back bond)", "amorphous SiO₂ with 4.1 OH per nm²; site 1; (*O)₃SiCl; bond to *O (a back bond)", "α-cristobalite SiO₂(101) with 4.9 Cl per nm²; site 1; (*O)₃SiCl; bond to *O (a back bond)", "α-cristobalite SiO₂(101) with 4.9 single silanols per nm²; site 1; (*O)₃SiCl; bond to *O (a back bond)", "β-Si₃N₄(0001) with 6.0 Cl and 6.0 NH per nm²; site 1; (*N)₂(*NH)SiCl; bond to *N (a back bond)", "β-Si₃N₄(0001) with 6.0 Cl and 6.0 NH per nm²; site 1; (*N)₂(*NH)SiCl; bond to *NH (a back bond)", "β-Si₃N₄(0001) with 6.0 NH₂ and 6.0 NH per nm²; site 1; (*N)₂(*NH)SiCl; bond to *N (a back bond)"], "about": "Plane-wave PAW DFT on slabs in VASP 6.6.1, with no zero-point terms. A learned potential proposed the structures, r²SCAN+rVV10 converged them, and any other method is a single point on those. Where 17 saddles from the same search were set against experiments, mostly for small molecules on silicon and metals, r²SCAN+rVV10's energy from the gas was off by 0.38 eV on average (70% of their mean size), and too low in 16. Against seven measured activation energies of eliminations from silanes, halodisilanes and germanes in the gas, r²SCAN+rVV10 with zero-point terms was off by 0.18 eV on average (8%), and missed our mark on the changes between like reactions (0.28 eV off, or about 100% of their mean size). On those molecules ωB97M-V (7%) and CCSD(T) (5%) met our marks. The highest step of one atom's removal didn't predict the measured activation energies of eight whole etches of Si and SiO₂, and missed our mark. Three of those, all by halogens or their atoms, had a stage for which no path to a stable product was found, and the other five were off by 0.8 eV on average (about 80%). These checks, and any counts of repeated searches, are from calculations in our DFT code, another code. The quickest 26 of 28 steps that were searched afresh in both codes had the same sort of outcome, though in one a search found only a part of the path. Their r²SCAN+rVV10 barriers and other energies differed by a mean 0.018 eV (under 2%), and by at most 0.05 eV but for two reaction energies (0.13 and 0.28 eV), whose searches probably found different products. The other 2 weren't compared. RPBE has no dispersion term, so can put a state that dispersion binds, as it does a large adsorbed molecule, far too high. The methods' agreement is therefore also counted without it. A value “on a cluster” is a hybrid's on the slab, corrected to the named method on a cluster that is cut from it, and so isn't independent of that hybrid's."}, {"for": ["Ge(110), with one H on each top Ge atom; site 1; (*Ge)(*GeH)₂GeCl; bond to *GeH (a chain bond)", "Si₀.₅Ge₀.₅(100)-(2×1), with one Cl on each dimer atom; site 2; (*Si)₂(*SiCl)GeCl; bond to *Si (a back bond)", "Si₀.₅Ge₀.₅(100)-(2×1), with one Cl on each dimer atom; site 3; (*Ge)₂(*SiCl)GeCl; bond to *Ge (a back bond)", "Si₀.₅Ge₀.₅(100)-(2×1), with one Cl on each dimer atom; site 5; (*Ge)(*Si)(*SiCl)GeCl; bond to *Ge (a back bond)", "Si₀.₅Ge₀.₅(100)-(2×1), with one Cl on each dimer atom; site 5; (*Ge)(*Si)(*SiCl)GeCl; bond to *Si (a back bond)", "Si₀.₅Ge₀.₅(100)-(2×1), with one Cl on each dimer atom; site 5; (*Ge)(*Si)(*SiCl)GeCl; bond to *SiCl (a dimer bond)"], "about": "Plane-wave PAW DFT on slabs in VASP 6.6.1, with no zero-point terms. A learned potential proposed the structures, r²SCAN+rVV10 converged them, and any other method is a single point on those. Where 17 saddles from the same search were set against experiments, mostly for small molecules on silicon and metals, r²SCAN+rVV10's energy from the gas was off by 0.38 eV on average (70% of their mean size), and too low in 16. Against seven measured activation energies of eliminations from silanes, halodisilanes and germanes in the gas, r²SCAN+rVV10 with zero-point terms was off by 0.18 eV on average (8%), and missed our mark on the changes between like reactions (0.28 eV off, or about 100% of their mean size). On those molecules ωB97M-V (7%) and CCSD(T) (5%) met our marks. The highest step of one atom's removal didn't predict the measured activation energies of eight whole etches of Si and SiO₂, and missed our mark. Three of those, all by halogens or their atoms, had a stage for which no path to a stable product was found, and the other five were off by 0.8 eV on average (about 80%). These checks, and any counts of repeated searches, are from calculations in our DFT code, another code. The quickest 26 of 28 steps that were searched afresh in both codes had the same sort of outcome, though in one a search found only a part of the path. Their r²SCAN+rVV10 barriers and other energies differed by a mean 0.018 eV (under 2%), and by at most 0.05 eV but for two reaction energies (0.13 and 0.28 eV), whose searches probably found different products. The other 2 weren't compared. RPBE has no dispersion term, so can put a state that dispersion binds, as it does a large adsorbed molecule, far too high. The methods' agreement is therefore also counted without it."}], "members": [{"member": "Ge(100)-(2×1), with one H on each dimer atom; site 1; (*Ge)₂(*GeH)GeCl; bond to *Ge (a back bond)", "r²SCAN+rVV10": 1.22, "HSE06-D3(BJ)": 1.32, "rev-vdW-DF2": 1.11, "RPBE": 1.84, "ωB97M-V on a cluster": 1.47}, {"member": "Ge(100)-(2×1), with one H on each dimer atom; site 1; (*Ge)₂(*GeH)GeCl; bond to *GeH (a dimer bond)", "r²SCAN+rVV10": 1.22, "HSE06-D3(BJ)": 1.34, "rev-vdW-DF2": 1.09, "RPBE": 1.68, "ωB97M-V on a cluster": 1.52}, {"member": "Ge(110), with one H on each top Ge atom; site 1; (*Ge)(*GeH)₂GeCl; bond to *Ge (a back bond)", "r²SCAN+rVV10": 1.71, "HSE06-D3(BJ)": 1.75, "rev-vdW-DF2": 1.49, "RPBE": 1.95, "ωB97M-V on a cluster": 1.97}, {"member": "Ge(110), with one H on each top Ge atom; site 1; (*Ge)(*GeH)₂GeCl; bond to *GeH (a chain bond)", "note": "No path was found."}, {"member": "Ge(111), with one H on each top Ge atom; site 1; (*Ge)₃GeCl; bond to *Ge (a back bond)", "r²SCAN+rVV10": 1.81, "HSE06-D3(BJ)": 1.92, "rev-vdW-DF2": 1.67, "RPBE": 2.31, "ωB97M-V on a cluster": 2.06}, {"member": "Si(110), with one H on each top Si atom; site 1; (*Si)(*SiH)₂SiCl; bond to *Si (a back bond)", "r²SCAN+rVV10": 2.09, "CCSD(T) on a cluster": 2.35, "HSE06-D3(BJ)": 2.07, "rev-vdW-DF2": 1.93, "RPBE": 2.44, "ωB97M-V on a cluster": 2.23}, {"member": "Si(110), with one H on each top Si atom; site 1; (*Si)(*SiH)₂SiCl; bond to *SiH (a chain bond)", "r²SCAN+rVV10": 1.82, "CCSD(T) on a cluster": 2.11, "HSE06-D3(BJ)": 1.92, "rev-vdW-DF2": 1.7, "RPBE": 2.25, "ωB97M-V on a cluster": 1.99}, {"member": "Si₀.₅Ge₀.₅(100)-(2×1), with one Cl on each dimer atom; site 2; (*Si)₂(*SiCl)GeCl; bond to *Si (a back bond)", "note": "Its own record lists a doubt. ", "r²SCAN+rVV10": 1.44, "HSE06-D3(BJ)": 1.52, "rev-vdW-DF2": 1.29, "RPBE": 2.2}, {"member": "Si₀.₅Ge₀.₅(100)-(2×1), with one Cl on each dimer atom; site 3; (*Ge)₂(*SiCl)GeCl; bond to *Ge (a back bond)", "note": "Its own record lists a doubt. At its highest saddle the H enters the bond while the Cl goes to a third atom. The acid then adds across the bond the other way round, and the H and the Cl change places. ", "r²SCAN+rVV10": 1.3, "HSE06-D3(BJ)": 1.43, "rev-vdW-DF2": 1.15, "RPBE": 2.02}, {"member": "Si₀.₅Ge₀.₅(100)-(2×1), with one Cl on each dimer atom; site 3; (*Ge)₂(*SiCl)GeCl; bond to *SiCl (a dimer bond)", "note": "Its own record lists a doubt.", "r²SCAN+rVV10": 1.46, "HSE06-D3(BJ)": 1.63, "rev-vdW-DF2": 1.33, "RPBE": 2.23, "ωB97M-V on a cluster": 1.79}, {"member": "Si₀.₅Ge₀.₅(100)-(2×1), with one Cl on each dimer atom; site 4; (*Ge)₂(*GeCl)SiCl; bond to *Ge (a back bond)", "note": "Its own record lists a doubt.", "r²SCAN+rVV10": 1.5, "HSE06-D3(BJ)": 1.57, "rev-vdW-DF2": 1.37, "RPBE": 2.29, "ωB97M-V on a cluster": 1.72}, {"member": "Si₀.₅Ge₀.₅(100)-(2×1), with one Cl on each dimer atom; site 4; (*Ge)₂(*GeCl)SiCl; bond to *GeCl (a dimer bond)", "note": "Its own record lists a doubt.", "r²SCAN+rVV10": 1.52, "HSE06-D3(BJ)": 1.6, "rev-vdW-DF2": 1.38, "RPBE": 2.24, "ωB97M-V on a cluster": 1.75}, {"member": "Si₀.₅Ge₀.₅(100)-(2×1), with one Cl on each dimer atom; site 5; (*Ge)(*Si)(*SiCl)GeCl; bond to *Ge (a back bond)", "note": "Its own record lists a doubt. ", "r²SCAN+rVV10": 1.4, "HSE06-D3(BJ)": 1.48, "rev-vdW-DF2": 1.25, "RPBE": 2.16}, {"member": "Si₀.₅Ge₀.₅(100)-(2×1), with one Cl on each dimer atom; site 5; (*Ge)(*Si)(*SiCl)GeCl; bond to *Si (a back bond)", "note": "Its own record lists a doubt. ", "r²SCAN+rVV10": 1.4, "HSE06-D3(BJ)": 1.49, "rev-vdW-DF2": 1.24, "RPBE": 2.15}, {"member": "Si₀.₅Ge₀.₅(100)-(2×1), with one Cl on each dimer atom; site 5; (*Ge)(*Si)(*SiCl)GeCl; bond to *SiCl (a dimer bond)", "note": "Its own record lists a doubt. ", "r²SCAN+rVV10": 1.47, "HSE06-D3(BJ)": 1.63, "rev-vdW-DF2": 1.33, "RPBE": 2.25}, {"member": "Si₀.₅Ge₀.₅(100)-(2×1), with one Cl on each dimer atom; site 6; (*GeCl)(*Si)₂SiCl; bond to *GeCl (a dimer bond)", "note": "Its own record lists a doubt.", "r²SCAN+rVV10": 1.52, "HSE06-D3(BJ)": 1.58, "rev-vdW-DF2": 1.38, "RPBE": 2.25, "ωB97M-V on a cluster": 1.73}, {"member": "Si₀.₅Ge₀.₅(100)-(2×1), with one Cl on each dimer atom; site 6; (*GeCl)(*Si)₂SiCl; bond to *Si (a back bond)", "note": "Its own record lists a doubt.", "r²SCAN+rVV10": 1.46, "HSE06-D3(BJ)": 1.54, "rev-vdW-DF2": 1.32, "RPBE": 2.25, "ωB97M-V on a cluster": 1.66}, {"member": "amorphous SiO₂ with 4.1 OH per nm²; site 1; (*O)₃SiCl; bond to *O (a back bond)", "note": "Its own record lists a doubt.", "r²SCAN+rVV10": 0.86, "CCSD(T) on a cluster": 1.1, "HSE06-D3(BJ)": 0.88, "rev-vdW-DF2": 0.8, "RPBE": 1.3, "ωB97M-V on a cluster": 0.97}, {"member": "α-cristobalite SiO₂(101) with 4.9 Cl per nm²; site 1; (*O)₃SiCl; bond to *O (a back bond)", "r²SCAN+rVV10": 1.42, "CCSD(T) on a cluster": 1.65, "HSE06-D3(BJ)": 1.46, "rev-vdW-DF2": 1.33, "RPBE": 1.92, "ωB97M-V on a cluster": 1.51}, {"member": "α-cristobalite SiO₂(101) with 4.9 single silanols per nm²; site 1; (*O)₃SiCl; bond to *O (a back bond)", "r²SCAN+rVV10": 1.35, "CCSD(T) on a cluster": 1.55, "HSE06-D3(BJ)": 1.36, "rev-vdW-DF2": 1.29, "RPBE": 1.74, "ωB97M-V on a cluster": 1.41}, {"member": "β-Si₃N₄(0001) with 6.0 Cl and 6.0 NH per nm²; site 1; (*N)₂(*NH)SiCl; bond to *N (a back bond)", "note": "Only a later part of the step has a saddle."}, {"member": "β-Si₃N₄(0001) with 6.0 Cl and 6.0 NH per nm²; site 1; (*N)₂(*NH)SiCl; bond to *NH (a back bond)", "note": "Its own record lists a doubt. The bond may stay as a dative one, so this is an addition across it.", "r²SCAN+rVV10": 1.83, "CCSD(T) on a cluster": 1.97, "HSE06-D3(BJ)": 1.8, "rev-vdW-DF2": 1.74, "RPBE": 2.48, "ωB97M-V on a cluster": 1.88}, {"member": "β-Si₃N₄(0001) with 6.0 NH₂ and 6.0 NH per nm²; site 1; (*N)₂(*NH)SiCl; bond to *N (a back bond)", "note": "Only a part of the step has a saddle. In its adsorbed complex a proton is shared or has passed to a base."}], "agreement": {"margin": 0.03, "all methods but RPBE and ωB97M-V on a cluster and CCSD(T) on a cluster": {"on_each_member's_sign": {"agree": 20, "disagree": 0}, "on_each_pair's_order": {"agree": 155, "disagree": 10, "too_close_to_tell": 25}}, "all methods": {"on_each_member's_sign": {"agree": 20, "disagree": 0}, "on_each_pair's_order": {"agree": 130, "disagree": 30, "too_close_to_tell": 30}}, "HSE06-D3(BJ) against r²SCAN+rVV10": {"on_each_member's_sign": {"agree": 20, "disagree": 0}, "on_each_pair's_order": {"agree": 162, "disagree": 4, "too_close_to_tell": 24}, "mean_difference": 0.0745, "mean_absolute_difference_as_percent_of_the_mean_size": 5.3, "mean_absolute_difference_in_changes_between_members_as_percent_of_their_mean_size": 20.9}, "rev-vdW-DF2 against r²SCAN+rVV10": {"on_each_member's_sign": {"agree": 20, "disagree": 0}, "on_each_pair's_order": {"agree": 165, "disagree": 2, "too_close_to_tell": 23}, "mean_difference": -0.13, "mean_absolute_difference_as_percent_of_the_mean_size": 8.8, "mean_absolute_difference_in_changes_between_members_as_percent_of_their_mean_size": 13.3}, "RPBE against r²SCAN+rVV10": {"on_each_member's_sign": {"agree": 20, "disagree": 0}, "on_each_pair's_order": {"agree": 144, "disagree": 15, "too_close_to_tell": 31}, "mean_difference": 0.608, "mean_absolute_difference_as_percent_of_the_mean_size": 40.8, "mean_absolute_difference_in_changes_between_members_as_percent_of_their_mean_size": 67.6}, "ωB97M-V on a cluster against r²SCAN+rVV10": {"on_each_member's_sign": {"agree": 15, "disagree": 0}, "on_each_pair's_order": {"agree": 89, "disagree": 6, "too_close_to_tell": 10}, "mean_difference": 0.191, "mean_absolute_difference_as_percent_of_the_mean_size": 12.6, "mean_absolute_difference_in_changes_between_members_as_percent_of_their_mean_size": 29.1}, "CCSD(T) on a cluster against r²SCAN+rVV10": {"on_each_member's_sign": {"agree": 6, "disagree": 0}, "on_each_pair's_order": {"agree": 14, "disagree": 0, "too_close_to_tell": 1}, "mean_difference": 0.227, "mean_absolute_difference_as_percent_of_the_mean_size": 14.5, "mean_absolute_difference_in_changes_between_members_as_percent_of_their_mean_size": 11.8}}}, {"quantity": "the adsorption energy, in eV", "methods_and_checks": [{"for": ["Ge(100)-(2×1), with one H on each dimer atom; site 1; (*Ge)₂(*GeH)GeCl; bond to *Ge (a back bond)", "Ge(100)-(2×1), with one H on each dimer atom; site 1; (*Ge)₂(*GeH)GeCl; bond to *GeH (a dimer bond)", "Ge(110), with one H on each top Ge atom; site 1; (*Ge)(*GeH)₂GeCl; bond to *Ge (a back bond)", "Ge(111), with one H on each top Ge atom; site 1; (*Ge)₃GeCl; bond to *Ge (a back bond)", "Si(110), with one H on each top Si atom; site 1; (*Si)(*SiH)₂SiCl; bond to *Si (a back bond)", "Si(110), with one H on each top Si atom; site 1; (*Si)(*SiH)₂SiCl; bond to *SiH (a chain bond)", "Si₀.₅Ge₀.₅(100)-(2×1), with one Cl on each dimer atom; site 3; (*Ge)₂(*SiCl)GeCl; bond to *SiCl (a dimer bond)", "Si₀.₅Ge₀.₅(100)-(2×1), with one Cl on each dimer atom; site 4; (*Ge)₂(*GeCl)SiCl; bond to *Ge (a back bond)", "Si₀.₅Ge₀.₅(100)-(2×1), with one Cl on each dimer atom; site 4; (*Ge)₂(*GeCl)SiCl; bond to *GeCl (a dimer bond)", "Si₀.₅Ge₀.₅(100)-(2×1), with one Cl on each dimer atom; site 6; (*GeCl)(*Si)₂SiCl; bond to *GeCl (a dimer bond)", "Si₀.₅Ge₀.₅(100)-(2×1), with one Cl on each dimer atom; site 6; (*GeCl)(*Si)₂SiCl; bond to *Si (a back bond)", "amorphous SiO₂ with 4.1 OH per nm²; site 1; (*O)₃SiCl; bond to *O (a back bond)", "α-cristobalite SiO₂(101) with 4.9 Cl per nm²; site 1; (*O)₃SiCl; bond to *O (a back bond)", "α-cristobalite SiO₂(101) with 4.9 single silanols per nm²; site 1; (*O)₃SiCl; bond to *O (a back bond)", "β-Si₃N₄(0001) with 6.0 Cl and 6.0 NH per nm²; site 1; (*N)₂(*NH)SiCl; bond to *N (a back bond)", "β-Si₃N₄(0001) with 6.0 Cl and 6.0 NH per nm²; site 1; (*N)₂(*NH)SiCl; bond to *NH (a back bond)", "β-Si₃N₄(0001) with 6.0 NH₂ and 6.0 NH per nm²; site 1; (*N)₂(*NH)SiCl; bond to *N (a back bond)"], "about": "Plane-wave PAW DFT on slabs in VASP 6.6.1, with no zero-point terms. A learned potential proposed the structures, r²SCAN+rVV10 converged them, and any other method is a single point on those. Where 17 saddles from the same search were set against experiments, mostly for small molecules on silicon and metals, r²SCAN+rVV10's energy from the gas was off by 0.38 eV on average (70% of their mean size), and too low in 16. Against seven measured activation energies of eliminations from silanes, halodisilanes and germanes in the gas, r²SCAN+rVV10 with zero-point terms was off by 0.18 eV on average (8%), and missed our mark on the changes between like reactions (0.28 eV off, or about 100% of their mean size). On those molecules ωB97M-V (7%) and CCSD(T) (5%) met our marks. The highest step of one atom's removal didn't predict the measured activation energies of eight whole etches of Si and SiO₂, and missed our mark. Three of those, all by halogens or their atoms, had a stage for which no path to a stable product was found, and the other five were off by 0.8 eV on average (about 80%). These checks, and any counts of repeated searches, are from calculations in our DFT code, another code. The quickest 26 of 28 steps that were searched afresh in both codes had the same sort of outcome, though in one a search found only a part of the path. Their r²SCAN+rVV10 barriers and other energies differed by a mean 0.018 eV (under 2%), and by at most 0.05 eV but for two reaction energies (0.13 and 0.28 eV), whose searches probably found different products. The other 2 weren't compared. RPBE has no dispersion term, so can put a state that dispersion binds, as it does a large adsorbed molecule, far too high. The methods' agreement is therefore also counted without it. A value “on a cluster” is a hybrid's on the slab, corrected to the named method on a cluster that is cut from it, and so isn't independent of that hybrid's."}, {"for": ["Si₀.₅Ge₀.₅(100)-(2×1), with one Cl on each dimer atom; site 2; (*Si)₂(*SiCl)GeCl; bond to *Si (a back bond)", "Si₀.₅Ge₀.₅(100)-(2×1), with one Cl on each dimer atom; site 3; (*Ge)₂(*SiCl)GeCl; bond to *Ge (a back bond)", "Si₀.₅Ge₀.₅(100)-(2×1), with one Cl on each dimer atom; site 5; (*Ge)(*Si)(*SiCl)GeCl; bond to *Ge (a back bond)", "Si₀.₅Ge₀.₅(100)-(2×1), with one Cl on each dimer atom; site 5; (*Ge)(*Si)(*SiCl)GeCl; bond to *Si (a back bond)", "Si₀.₅Ge₀.₅(100)-(2×1), with one Cl on each dimer atom; site 5; (*Ge)(*Si)(*SiCl)GeCl; bond to *SiCl (a dimer bond)"], "about": "Plane-wave PAW DFT on slabs in VASP 6.6.1, with no zero-point terms. A learned potential proposed the structures, r²SCAN+rVV10 converged them, and any other method is a single point on those. Where 17 saddles from the same search were set against experiments, mostly for small molecules on silicon and metals, r²SCAN+rVV10's energy from the gas was off by 0.38 eV on average (70% of their mean size), and too low in 16. Against seven measured activation energies of eliminations from silanes, halodisilanes and germanes in the gas, r²SCAN+rVV10 with zero-point terms was off by 0.18 eV on average (8%), and missed our mark on the changes between like reactions (0.28 eV off, or about 100% of their mean size). On those molecules ωB97M-V (7%) and CCSD(T) (5%) met our marks. The highest step of one atom's removal didn't predict the measured activation energies of eight whole etches of Si and SiO₂, and missed our mark. Three of those, all by halogens or their atoms, had a stage for which no path to a stable product was found, and the other five were off by 0.8 eV on average (about 80%). These checks, and any counts of repeated searches, are from calculations in our DFT code, another code. The quickest 26 of 28 steps that were searched afresh in both codes had the same sort of outcome, though in one a search found only a part of the path. Their r²SCAN+rVV10 barriers and other energies differed by a mean 0.018 eV (under 2%), and by at most 0.05 eV but for two reaction energies (0.13 and 0.28 eV), whose searches probably found different products. The other 2 weren't compared. RPBE has no dispersion term, so can put a state that dispersion binds, as it does a large adsorbed molecule, far too high. The methods' agreement is therefore also counted without it."}], "members": [{"member": "Ge(100)-(2×1), with one H on each dimer atom; site 1; (*Ge)₂(*GeH)GeCl; bond to *Ge (a back bond)", "r²SCAN+rVV10": -0.31, "HSE06-D3(BJ)": -0.33, "rev-vdW-DF2": -0.31, "RPBE": 0.12, "ωB97M-V on a cluster": -0.28}, {"member": "Ge(100)-(2×1), with one H on each dimer atom; site 1; (*Ge)₂(*GeH)GeCl; bond to *GeH (a dimer bond)", "r²SCAN+rVV10": -0.27, "HSE06-D3(BJ)": -0.29, "rev-vdW-DF2": -0.28, "RPBE": 0.0, "ωB97M-V on a cluster": -0.24}, {"member": "Ge(110), with one H on each top Ge atom; site 1; (*Ge)(*GeH)₂GeCl; bond to *Ge (a back bond)", "r²SCAN+rVV10": -0.22, "HSE06-D3(BJ)": -0.23, "rev-vdW-DF2": -0.22, "RPBE": 0.02, "ωB97M-V on a cluster": -0.2}, {"member": "Ge(111), with one H on each top Ge atom; site 1; (*Ge)₃GeCl; bond to *Ge (a back bond)", "r²SCAN+rVV10": -0.23, "HSE06-D3(BJ)": -0.27, "rev-vdW-DF2": -0.23, "RPBE": -0.02, "ωB97M-V on a cluster": -0.22}, {"member": "Si(110), with one H on each top Si atom; site 1; (*Si)(*SiH)₂SiCl; bond to *Si (a back bond)", "r²SCAN+rVV10": -0.17, "CCSD(T) on a cluster": -0.17, "HSE06-D3(BJ)": -0.2, "rev-vdW-DF2": -0.18, "RPBE": 0.0, "ωB97M-V on a cluster": -0.17}, {"member": "Si(110), with one H on each top Si atom; site 1; (*Si)(*SiH)₂SiCl; bond to *SiH (a chain bond)", "r²SCAN+rVV10": -0.2, "CCSD(T) on a cluster": -0.18, "HSE06-D3(BJ)": -0.22, "rev-vdW-DF2": -0.2, "RPBE": 0.01, "ωB97M-V on a cluster": -0.19}, {"member": "Si₀.₅Ge₀.₅(100)-(2×1), with one Cl on each dimer atom; site 2; (*Si)₂(*SiCl)GeCl; bond to *Si (a back bond)", "note": "Its own record lists a doubt.", "r²SCAN+rVV10": -0.17, "HSE06-D3(BJ)": -0.17, "rev-vdW-DF2": -0.15, "RPBE": 0.07}, {"member": "Si₀.₅Ge₀.₅(100)-(2×1), with one Cl on each dimer atom; site 3; (*Ge)₂(*SiCl)GeCl; bond to *Ge (a back bond)", "note": "Its own record lists a doubt.", "r²SCAN+rVV10": -0.17, "HSE06-D3(BJ)": -0.17, "rev-vdW-DF2": -0.15, "RPBE": 0.06}, {"member": "Si₀.₅Ge₀.₅(100)-(2×1), with one Cl on each dimer atom; site 3; (*Ge)₂(*SiCl)GeCl; bond to *SiCl (a dimer bond)", "note": "Its own record lists a doubt.", "r²SCAN+rVV10": -0.17, "HSE06-D3(BJ)": -0.18, "rev-vdW-DF2": -0.16, "RPBE": 0.05, "ωB97M-V on a cluster": -0.15}, {"member": "Si₀.₅Ge₀.₅(100)-(2×1), with one Cl on each dimer atom; site 4; (*Ge)₂(*GeCl)SiCl; bond to *Ge (a back bond)", "note": "Its own record lists a doubt.", "r²SCAN+rVV10": -0.17, "HSE06-D3(BJ)": -0.17, "rev-vdW-DF2": -0.16, "RPBE": 0.06, "ωB97M-V on a cluster": -0.16}, {"member": "Si₀.₅Ge₀.₅(100)-(2×1), with one Cl on each dimer atom; site 4; (*Ge)₂(*GeCl)SiCl; bond to *GeCl (a dimer bond)", "note": "Its own record lists a doubt.", "r²SCAN+rVV10": -0.17, "HSE06-D3(BJ)": -0.18, "rev-vdW-DF2": -0.16, "RPBE": 0.04, "ωB97M-V on a cluster": -0.16}, {"member": "Si₀.₅Ge₀.₅(100)-(2×1), with one Cl on each dimer atom; site 5; (*Ge)(*Si)(*SiCl)GeCl; bond to *Ge (a back bond)", "note": "Its own record lists a doubt.", "r²SCAN+rVV10": -0.17, "HSE06-D3(BJ)": -0.17, "rev-vdW-DF2": -0.15, "RPBE": 0.07}, {"member": "Si₀.₅Ge₀.₅(100)-(2×1), with one Cl on each dimer atom; site 5; (*Ge)(*Si)(*SiCl)GeCl; bond to *Si (a back bond)", "note": "Its own record lists a doubt.", "r²SCAN+rVV10": -0.17, "HSE06-D3(BJ)": -0.17, "rev-vdW-DF2": -0.15, "RPBE": 0.07}, {"member": "Si₀.₅Ge₀.₅(100)-(2×1), with one Cl on each dimer atom; site 5; (*Ge)(*Si)(*SiCl)GeCl; bond to *SiCl (a dimer bond)", "note": "Its own record lists a doubt.", "r²SCAN+rVV10": -0.17, "HSE06-D3(BJ)": -0.18, "rev-vdW-DF2": -0.16, "RPBE": 0.04}, {"member": "Si₀.₅Ge₀.₅(100)-(2×1), with one Cl on each dimer atom; site 6; (*GeCl)(*Si)₂SiCl; bond to *GeCl (a dimer bond)", "note": "Its own record lists a doubt.", "r²SCAN+rVV10": -0.17, "HSE06-D3(BJ)": -0.18, "rev-vdW-DF2": -0.16, "RPBE": 0.04, "ωB97M-V on a cluster": -0.16}, {"member": "Si₀.₅Ge₀.₅(100)-(2×1), with one Cl on each dimer atom; site 6; (*GeCl)(*Si)₂SiCl; bond to *Si (a back bond)", "note": "Its own record lists a doubt.", "r²SCAN+rVV10": -0.17, "HSE06-D3(BJ)": -0.17, "rev-vdW-DF2": -0.15, "RPBE": 0.06, "ωB97M-V on a cluster": -0.16}, {"member": "amorphous SiO₂ with 4.1 OH per nm²; site 1; (*O)₃SiCl; bond to *O (a back bond)", "note": "Its own record lists a doubt.", "r²SCAN+rVV10": -0.46, "CCSD(T) on a cluster": -0.44, "HSE06-D3(BJ)": -0.46, "rev-vdW-DF2": -0.43, "RPBE": -0.12, "ωB97M-V on a cluster": -0.45}, {"member": "α-cristobalite SiO₂(101) with 4.9 Cl per nm²; site 1; (*O)₃SiCl; bond to *O (a back bond)", "r²SCAN+rVV10": -0.19, "CCSD(T) on a cluster": -0.17, "HSE06-D3(BJ)": -0.19, "rev-vdW-DF2": -0.17, "RPBE": 0.22, "ωB97M-V on a cluster": -0.19}, {"member": "α-cristobalite SiO₂(101) with 4.9 single silanols per nm²; site 1; (*O)₃SiCl; bond to *O (a back bond)", "r²SCAN+rVV10": -0.49, "CCSD(T) on a cluster": -0.47, "HSE06-D3(BJ)": -0.48, "rev-vdW-DF2": -0.46, "RPBE": -0.13, "ωB97M-V on a cluster": -0.47}, {"member": "β-Si₃N₄(0001) with 6.0 Cl and 6.0 NH per nm²; site 1; (*N)₂(*NH)SiCl; bond to *N (a back bond)", "note": "Its own record lists a doubt. Its path starts with one bond already parted, for which no saddle was located.", "r²SCAN+rVV10": -0.16, "HSE06-D3(BJ)": -0.18, "rev-vdW-DF2": -0.16, "RPBE": 0.03, "ωB97M-V on a cluster": -0.15}, {"member": "β-Si₃N₄(0001) with 6.0 Cl and 6.0 NH per nm²; site 1; (*N)₂(*NH)SiCl; bond to *NH (a back bond)", "note": "Its own record lists a doubt. The bond may stay as a dative one, so this is an addition across it.", "r²SCAN+rVV10": -0.17, "CCSD(T) on a cluster": -0.16, "HSE06-D3(BJ)": -0.19, "rev-vdW-DF2": -0.16, "RPBE": 0.04, "ωB97M-V on a cluster": -0.16}, {"member": "β-Si₃N₄(0001) with 6.0 NH₂ and 6.0 NH per nm²; site 1; (*N)₂(*NH)SiCl; bond to *N (a back bond)", "note": "Its own record lists a doubt. In its adsorbed complex a proton is shared or has passed to a base.", "r²SCAN+rVV10": -1.11, "HSE06-D3(BJ)": -1.15, "rev-vdW-DF2": -1.04, "RPBE": -0.61, "ωB97M-V on a cluster": -1.02}], "agreement": {"margin": 0.03, "all methods but RPBE and ωB97M-V on a cluster and CCSD(T) on a cluster": {"on_each_member's_sign": {"agree": 22, "disagree": 0}, "on_each_pair's_order": {"agree": 119, "disagree": 0, "too_close_to_tell": 112}}, "all methods": {"on_each_member's_sign": {"agree": 3, "disagree": 13, "too_close_to_tell": 6}, "on_each_pair's_order": {"agree": 90, "disagree": 19, "too_close_to_tell": 122}}, "HSE06-D3(BJ) against r²SCAN+rVV10": {"on_each_member's_sign": {"agree": 22, "disagree": 0}, "on_each_pair's_order": {"agree": 120, "disagree": 0, "too_close_to_tell": 111}, "mean_difference": -0.0114, "mean_absolute_difference_as_percent_of_the_mean_size": 4.8, "mean_absolute_difference_in_changes_between_members_as_percent_of_their_mean_size": 9.7}, "rev-vdW-DF2 against r²SCAN+rVV10": {"on_each_member's_sign": {"agree": 22, "disagree": 0}, "on_each_pair's_order": {"agree": 121, "disagree": 0, "too_close_to_tell": 110}, "mean_difference": 0.0132, "mean_absolute_difference_as_percent_of_the_mean_size": 5.8, "mean_absolute_difference_in_changes_between_members_as_percent_of_their_mean_size": 11.3}, "RPBE against r²SCAN+rVV10": {"on_each_member's_sign": {"agree": 3, "disagree": 13, "too_close_to_tell": 6}, "on_each_pair's_order": {"agree": 91, "disagree": 17, "too_close_to_tell": 123}, "mean_difference": 0.264, "mean_absolute_difference_as_percent_of_the_mean_size": 102.1, "mean_absolute_difference_in_changes_between_members_as_percent_of_their_mean_size": 56.2}, "ωB97M-V on a cluster against r²SCAN+rVV10": {"on_each_member's_sign": {"agree": 17, "disagree": 0}, "on_each_pair's_order": {"agree": 84, "disagree": 0, "too_close_to_tell": 52}, "mean_difference": 0.0176, "mean_absolute_difference_as_percent_of_the_mean_size": 6.2, "mean_absolute_difference_in_changes_between_members_as_percent_of_their_mean_size": 9.0}, "CCSD(T) on a cluster against r²SCAN+rVV10": {"on_each_member's_sign": {"agree": 6, "disagree": 0}, "on_each_pair's_order": {"agree": 8, "disagree": 0, "too_close_to_tell": 7}, "mean_difference": 0.015, "mean_absolute_difference_as_percent_of_the_mean_size": 5.4, "mean_absolute_difference_in_changes_between_members_as_percent_of_their_mean_size": 5.2}}}, {"quantity": "the reaction energy, in eV", "methods_and_checks": [{"for": ["Ge(100)-(2×1), with one H on each dimer atom; site 1; (*Ge)₂(*GeH)GeCl; bond to *Ge (a back bond)", "Ge(100)-(2×1), with one H on each dimer atom; site 1; (*Ge)₂(*GeH)GeCl; bond to *GeH (a dimer bond)", "Ge(110), with one H on each top Ge atom; site 1; (*Ge)(*GeH)₂GeCl; bond to *Ge (a back bond)", "Ge(111), with one H on each top Ge atom; site 1; (*Ge)₃GeCl; bond to *Ge (a back bond)", "Si(110), with one H on each top Si atom; site 1; (*Si)(*SiH)₂SiCl; bond to *Si (a back bond)", "Si(110), with one H on each top Si atom; site 1; (*Si)(*SiH)₂SiCl; bond to *SiH (a chain bond)", "Si₀.₅Ge₀.₅(100)-(2×1), with one Cl on each dimer atom; site 3; (*Ge)₂(*SiCl)GeCl; bond to *SiCl (a dimer bond)", "Si₀.₅Ge₀.₅(100)-(2×1), with one Cl on each dimer atom; site 4; (*Ge)₂(*GeCl)SiCl; bond to *Ge (a back bond)", "Si₀.₅Ge₀.₅(100)-(2×1), with one Cl on each dimer atom; site 4; (*Ge)₂(*GeCl)SiCl; bond to *GeCl (a dimer bond)", "Si₀.₅Ge₀.₅(100)-(2×1), with one Cl on each dimer atom; site 6; (*GeCl)(*Si)₂SiCl; bond to *GeCl (a dimer bond)", "Si₀.₅Ge₀.₅(100)-(2×1), with one Cl on each dimer atom; site 6; (*GeCl)(*Si)₂SiCl; bond to *Si (a back bond)", "amorphous SiO₂ with 4.1 OH per nm²; site 1; (*O)₃SiCl; bond to *O (a back bond)", "α-cristobalite SiO₂(101) with 4.9 Cl per nm²; site 1; (*O)₃SiCl; bond to *O (a back bond)", "α-cristobalite SiO₂(101) with 4.9 single silanols per nm²; site 1; (*O)₃SiCl; bond to *O (a back bond)", "β-Si₃N₄(0001) with 6.0 Cl and 6.0 NH per nm²; site 1; (*N)₂(*NH)SiCl; bond to *N (a back bond)", "β-Si₃N₄(0001) with 6.0 Cl and 6.0 NH per nm²; site 1; (*N)₂(*NH)SiCl; bond to *NH (a back bond)", "β-Si₃N₄(0001) with 6.0 NH₂ and 6.0 NH per nm²; site 1; (*N)₂(*NH)SiCl; bond to *N (a back bond)"], "about": "Plane-wave PAW DFT on slabs in VASP 6.6.1, with no zero-point terms. A learned potential proposed the structures, r²SCAN+rVV10 converged them, and any other method is a single point on those. Where 17 saddles from the same search were set against experiments, mostly for small molecules on silicon and metals, r²SCAN+rVV10's energy from the gas was off by 0.38 eV on average (70% of their mean size), and too low in 16. Against seven measured activation energies of eliminations from silanes, halodisilanes and germanes in the gas, r²SCAN+rVV10 with zero-point terms was off by 0.18 eV on average (8%), and missed our mark on the changes between like reactions (0.28 eV off, or about 100% of their mean size). On those molecules ωB97M-V (7%) and CCSD(T) (5%) met our marks. The highest step of one atom's removal didn't predict the measured activation energies of eight whole etches of Si and SiO₂, and missed our mark. Three of those, all by halogens or their atoms, had a stage for which no path to a stable product was found, and the other five were off by 0.8 eV on average (about 80%). These checks, and any counts of repeated searches, are from calculations in our DFT code, another code. The quickest 26 of 28 steps that were searched afresh in both codes had the same sort of outcome, though in one a search found only a part of the path. Their r²SCAN+rVV10 barriers and other energies differed by a mean 0.018 eV (under 2%), and by at most 0.05 eV but for two reaction energies (0.13 and 0.28 eV), whose searches probably found different products. The other 2 weren't compared. RPBE has no dispersion term, so can put a state that dispersion binds, as it does a large adsorbed molecule, far too high. The methods' agreement is therefore also counted without it. A value “on a cluster” is a hybrid's on the slab, corrected to the named method on a cluster that is cut from it, and so isn't independent of that hybrid's."}, {"for": ["Ge(110), with one H on each top Ge atom; site 1; (*Ge)(*GeH)₂GeCl; bond to *GeH (a chain bond)", "Si₀.₅Ge₀.₅(100)-(2×1), with one Cl on each dimer atom; site 2; (*Si)₂(*SiCl)GeCl; bond to *Si (a back bond)", "Si₀.₅Ge₀.₅(100)-(2×1), with one Cl on each dimer atom; site 3; (*Ge)₂(*SiCl)GeCl; bond to *Ge (a back bond)", "Si₀.₅Ge₀.₅(100)-(2×1), with one Cl on each dimer atom; site 5; (*Ge)(*Si)(*SiCl)GeCl; bond to *Ge (a back bond)", "Si₀.₅Ge₀.₅(100)-(2×1), with one Cl on each dimer atom; site 5; (*Ge)(*Si)(*SiCl)GeCl; bond to *Si (a back bond)", "Si₀.₅Ge₀.₅(100)-(2×1), with one Cl on each dimer atom; site 5; (*Ge)(*Si)(*SiCl)GeCl; bond to *SiCl (a dimer bond)"], "about": "Plane-wave PAW DFT on slabs in VASP 6.6.1, with no zero-point terms. A learned potential proposed the structures, r²SCAN+rVV10 converged them, and any other method is a single point on those. Where 17 saddles from the same search were set against experiments, mostly for small molecules on silicon and metals, r²SCAN+rVV10's energy from the gas was off by 0.38 eV on average (70% of their mean size), and too low in 16. Against seven measured activation energies of eliminations from silanes, halodisilanes and germanes in the gas, r²SCAN+rVV10 with zero-point terms was off by 0.18 eV on average (8%), and missed our mark on the changes between like reactions (0.28 eV off, or about 100% of their mean size). On those molecules ωB97M-V (7%) and CCSD(T) (5%) met our marks. The highest step of one atom's removal didn't predict the measured activation energies of eight whole etches of Si and SiO₂, and missed our mark. Three of those, all by halogens or their atoms, had a stage for which no path to a stable product was found, and the other five were off by 0.8 eV on average (about 80%). These checks, and any counts of repeated searches, are from calculations in our DFT code, another code. The quickest 26 of 28 steps that were searched afresh in both codes had the same sort of outcome, though in one a search found only a part of the path. Their r²SCAN+rVV10 barriers and other energies differed by a mean 0.018 eV (under 2%), and by at most 0.05 eV but for two reaction energies (0.13 and 0.28 eV), whose searches probably found different products. The other 2 weren't compared. RPBE has no dispersion term, so can put a state that dispersion binds, as it does a large adsorbed molecule, far too high. The methods' agreement is therefore also counted without it."}], "members": [{"member": "Ge(100)-(2×1), with one H on each dimer atom; site 1; (*Ge)₂(*GeH)GeCl; bond to *Ge (a back bond)", "r²SCAN+rVV10": 0.13, "HSE06-D3(BJ)": 0.2, "rev-vdW-DF2": 0.13, "RPBE": 0.62, "ωB97M-V on a cluster": 0.17}, {"member": "Ge(100)-(2×1), with one H on each dimer atom; site 1; (*Ge)₂(*GeH)GeCl; bond to *GeH (a dimer bond)", "note": "It's to the lowest product found. The path's own is -0.11 eV in r²SCAN+rVV10.", "r²SCAN+rVV10": -0.48, "HSE06-D3(BJ)": -0.48, "rev-vdW-DF2": -0.42, "RPBE": 0.26}, {"member": "Ge(110), with one H on each top Ge atom; site 1; (*Ge)(*GeH)₂GeCl; bond to *Ge (a back bond)", "r²SCAN+rVV10": -0.1, "HSE06-D3(BJ)": -0.02, "rev-vdW-DF2": -0.11, "RPBE": 0.17, "ωB97M-V on a cluster": -0.07}, {"member": "Ge(110), with one H on each top Ge atom; site 1; (*Ge)(*GeH)₂GeCl; bond to *GeH (a chain bond)", "r²SCAN+rVV10": 1.01, "HSE06-D3(BJ)": 1.02, "rev-vdW-DF2": 1.02, "RPBE": 1.66}, {"member": "Ge(111), with one H on each top Ge atom; site 1; (*Ge)₃GeCl; bond to *Ge (a back bond)", "r²SCAN+rVV10": 0.47, "HSE06-D3(BJ)": 0.52, "rev-vdW-DF2": 0.48, "RPBE": 1.07, "ωB97M-V on a cluster": 0.48}, {"member": "Si(110), with one H on each top Si atom; site 1; (*Si)(*SiH)₂SiCl; bond to *Si (a back bond)", "r²SCAN+rVV10": -0.46, "CCSD(T) on a cluster": -0.39, "HSE06-D3(BJ)": -0.36, "rev-vdW-DF2": -0.44, "RPBE": -0.1, "ωB97M-V on a cluster": -0.5}, {"member": "Si(110), with one H on each top Si atom; site 1; (*Si)(*SiH)₂SiCl; bond to *SiH (a chain bond)", "r²SCAN+rVV10": 0.86, "CCSD(T) on a cluster": 0.89, "HSE06-D3(BJ)": 0.83, "rev-vdW-DF2": 0.83, "RPBE": 1.52, "ωB97M-V on a cluster": 0.76}, {"member": "Si₀.₅Ge₀.₅(100)-(2×1), with one Cl on each dimer atom; site 2; (*Si)₂(*SiCl)GeCl; bond to *Si (a back bond)", "note": "Its own record lists a doubt. It's to the lowest product found, which is at another bond or site than the path. The path's own is +0.39 eV in r²SCAN+rVV10.", "r²SCAN+rVV10": 0.27, "HSE06-D3(BJ)": 0.36, "rev-vdW-DF2": 0.24, "RPBE": 1.03}, {"member": "Si₀.₅Ge₀.₅(100)-(2×1), with one Cl on each dimer atom; site 3; (*Ge)₂(*SiCl)GeCl; bond to *Ge (a back bond)", "note": "Its own record lists a doubt. It's to the lowest product found, which is at another bond or site than the path. The path's own is +0.54 eV in r²SCAN+rVV10.", "r²SCAN+rVV10": 0.32, "HSE06-D3(BJ)": 0.41, "rev-vdW-DF2": 0.27, "RPBE": 1.04}, {"member": "Si₀.₅Ge₀.₅(100)-(2×1), with one Cl on each dimer atom; site 3; (*Ge)₂(*SiCl)GeCl; bond to *SiCl (a dimer bond)", "note": "Its own record lists a doubt. It's to the lowest product found. The path's own is +0.08 eV in r²SCAN+rVV10. ", "r²SCAN+rVV10": -0.16, "HSE06-D3(BJ)": -0.12, "rev-vdW-DF2": -0.1, "RPBE": 0.87}, {"member": "Si₀.₅Ge₀.₅(100)-(2×1), with one Cl on each dimer atom; site 4; (*Ge)₂(*GeCl)SiCl; bond to *Ge (a back bond)", "note": "Its own record lists a doubt. It's to the lowest product found, which is at another bond or site than the path. The path's own is +0.26 eV in r²SCAN+rVV10.", "r²SCAN+rVV10": 0.06, "HSE06-D3(BJ)": 0.15, "rev-vdW-DF2": 0.05, "RPBE": 0.83}, {"member": "Si₀.₅Ge₀.₅(100)-(2×1), with one Cl on each dimer atom; site 4; (*Ge)₂(*GeCl)SiCl; bond to *GeCl (a dimer bond)", "note": "Its own record lists a doubt. It's to the lowest product found. The path's own is -0.13 eV in r²SCAN+rVV10. ", "r²SCAN+rVV10": -0.38, "HSE06-D3(BJ)": -0.36, "rev-vdW-DF2": -0.3, "RPBE": 0.62}, {"member": "Si₀.₅Ge₀.₅(100)-(2×1), with one Cl on each dimer atom; site 5; (*Ge)(*Si)(*SiCl)GeCl; bond to *Ge (a back bond)", "note": "Its own record lists a doubt.", "r²SCAN+rVV10": 0.55, "HSE06-D3(BJ)": 0.64, "rev-vdW-DF2": 0.54, "RPBE": 1.34}, {"member": "Si₀.₅Ge₀.₅(100)-(2×1), with one Cl on each dimer atom; site 5; (*Ge)(*Si)(*SiCl)GeCl; bond to *Si (a back bond)", "note": "Its own record lists a doubt.", "r²SCAN+rVV10": 0.25, "HSE06-D3(BJ)": 0.35, "rev-vdW-DF2": 0.22, "RPBE": 1.02}, {"member": "Si₀.₅Ge₀.₅(100)-(2×1), with one Cl on each dimer atom; site 5; (*Ge)(*Si)(*SiCl)GeCl; bond to *SiCl (a dimer bond)", "note": "Its own record lists a doubt. It's to the lowest product found. The path's own is +0.08 eV in r²SCAN+rVV10. ", "r²SCAN+rVV10": -0.16, "HSE06-D3(BJ)": -0.13, "rev-vdW-DF2": -0.11, "RPBE": 0.88}, {"member": "Si₀.₅Ge₀.₅(100)-(2×1), with one Cl on each dimer atom; site 6; (*GeCl)(*Si)₂SiCl; bond to *GeCl (a dimer bond)", "note": "Its own record lists a doubt. It's to the lowest product found. The path's own is -0.11 eV in r²SCAN+rVV10. ", "r²SCAN+rVV10": -0.48, "HSE06-D3(BJ)": -0.46, "rev-vdW-DF2": -0.43, "RPBE": 0.51}, {"member": "Si₀.₅Ge₀.₅(100)-(2×1), with one Cl on each dimer atom; site 6; (*GeCl)(*Si)₂SiCl; bond to *Si (a back bond)", "note": "Its own record lists a doubt.", "r²SCAN+rVV10": -0.08, "HSE06-D3(BJ)": 0.02, "rev-vdW-DF2": -0.08, "RPBE": 0.72, "ωB97M-V on a cluster": -0.11}, {"member": "amorphous SiO₂ with 4.1 OH per nm²; site 1; (*O)₃SiCl; bond to *O (a back bond)", "note": "Its own record lists a doubt. It's to the lowest product found. The path's own is -0.63 eV in r²SCAN+rVV10.", "r²SCAN+rVV10": -0.99, "HSE06-D3(BJ)": -1.07, "rev-vdW-DF2": -1.01, "RPBE": -1.14}, {"member": "α-cristobalite SiO₂(101) with 4.9 Cl per nm²; site 1; (*O)₃SiCl; bond to *O (a back bond)", "note": "It's to the lowest product found, which is at another bond or site than the path. The path's own is +0.79 eV in r²SCAN+rVV10.", "r²SCAN+rVV10": 0.19, "HSE06-D3(BJ)": 0.25, "rev-vdW-DF2": 0.2, "RPBE": 0.73}, {"member": "α-cristobalite SiO₂(101) with 4.9 single silanols per nm²; site 1; (*O)₃SiCl; bond to *O (a back bond)", "note": "It's to the lowest product found, which is at another bond or site than the path. The path's own is +0.88 eV in r²SCAN+rVV10.", "r²SCAN+rVV10": 0.08, "HSE06-D3(BJ)": 0.11, "rev-vdW-DF2": 0.11, "RPBE": 0.57}, {"member": "β-Si₃N₄(0001) with 6.0 Cl and 6.0 NH per nm²; site 1; (*N)₂(*NH)SiCl; bond to *N (a back bond)", "note": "Its own record lists a doubt. It's to the lowest product found, which is at another bond or site than the path. The path's own is +2.56 eV in r²SCAN+rVV10.", "r²SCAN+rVV10": 0.95, "HSE06-D3(BJ)": 1.01, "rev-vdW-DF2": 0.93, "RPBE": 1.39}, {"member": "β-Si₃N₄(0001) with 6.0 Cl and 6.0 NH per nm²; site 1; (*N)₂(*NH)SiCl; bond to *NH (a back bond)", "note": "Its own record lists a doubt. The bond may stay as a dative one, so this is an addition across it.", "r²SCAN+rVV10": 1.76, "CCSD(T) on a cluster": 1.87, "HSE06-D3(BJ)": 1.72, "rev-vdW-DF2": 1.66, "RPBE": 2.46, "ωB97M-V on a cluster": 1.8}, {"member": "β-Si₃N₄(0001) with 6.0 NH₂ and 6.0 NH per nm²; site 1; (*N)₂(*NH)SiCl; bond to *N (a back bond)", "note": "Its own record lists a doubt. In its adsorbed complex a proton is shared or has passed to a base. It's to the lowest product found, which is at another bond or site than the path. The path's own is +1.91 eV in r²SCAN+rVV10. ", "r²SCAN+rVV10": 0.64, "HSE06-D3(BJ)": 0.71, "rev-vdW-DF2": 0.67, "RPBE": 1.07}], "agreement": {"margin": 0.03, "all methods but RPBE and ωB97M-V on a cluster and CCSD(T) on a cluster": {"on_each_member's_sign": {"agree": 21, "disagree": 0, "too_close_to_tell": 2}, "on_each_pair's_order": {"agree": 237, "disagree": 1, "too_close_to_tell": 15}}, "all methods": {"on_each_member's_sign": {"agree": 16, "disagree": 7}, "on_each_pair's_order": {"agree": 213, "disagree": 26, "too_close_to_tell": 14}}, "HSE06-D3(BJ) against r²SCAN+rVV10": {"on_each_member's_sign": {"agree": 21, "disagree": 0, "too_close_to_tell": 2}, "on_each_pair's_order": {"agree": 244, "disagree": 0, "too_close_to_tell": 9}, "mean_difference": 0.0457, "mean_absolute_difference_as_percent_of_the_mean_size": 12.5, "mean_absolute_difference_in_changes_between_members_as_percent_of_their_mean_size": 8.1}, "rev-vdW-DF2 against r²SCAN+rVV10": {"on_each_member's_sign": {"agree": 23, "disagree": 0}, "on_each_pair's_order": {"agree": 239, "disagree": 0, "too_close_to_tell": 14}, "mean_difference": 0.00435, "mean_absolute_difference_as_percent_of_the_mean_size": 6.6, "mean_absolute_difference_in_changes_between_members_as_percent_of_their_mean_size": 6.8}, "RPBE against r²SCAN+rVV10": {"on_each_member's_sign": {"agree": 16, "disagree": 7}, "on_each_pair's_order": {"agree": 217, "disagree": 22, "too_close_to_tell": 14}, "mean_difference": 0.647, "mean_absolute_difference_as_percent_of_the_mean_size": 140.3, "mean_absolute_difference_in_changes_between_members_as_percent_of_their_mean_size": 44.3}, "ωB97M-V on a cluster against r²SCAN+rVV10": {"on_each_member's_sign": {"agree": 7, "disagree": 0}, "on_each_pair's_order": {"agree": 20, "disagree": 0, "too_close_to_tell": 1}, "mean_difference": -0.00714, "mean_absolute_difference_as_percent_of_the_mean_size": 7.5, "mean_absolute_difference_in_changes_between_members_as_percent_of_their_mean_size": 7.0}, "CCSD(T) on a cluster against r²SCAN+rVV10": {"on_each_member's_sign": {"agree": 3, "disagree": 0}, "on_each_pair's_order": {"agree": 3, "disagree": 0}, "mean_difference": 0.07, "mean_absolute_difference_as_percent_of_the_mean_size": 6.8, "mean_absolute_difference_in_changes_between_members_as_percent_of_their_mean_size": 3.6}}}]}